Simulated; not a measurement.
{"formula": "SrLa2F8", "space_group": "Cm", "property": "phonon spectrum", "method": {"name": "harmonic phonons by finite displacements in r²SCAN", "program": "Our DFT code for the forces and phonopy 4.13 for the interpolation, with our own scripts for the force constants and sums", "known_error": "In our tests of r²SCAN, 11 of 136 crystals with a measured structure had an imaginary mode, and in 7 crystals whose lowest mode was at 20i to 73i cm⁻¹, VASP's lay within 9 cm⁻¹ of it."}, "notes": ["The force constants are from frozen waves at 6 distinct wavevectors, on a superlattice that is at least 8 Å across.", "The LO–TO splitting is from Born charges and ε∞ found by perturbation theory in our DFT code with r²SCAN.", "The optical frequencies at Γ are without the shift of the longitudinal modes.", "The zone's boundary is listed only where a wave doubles the cell.", "The dispersion's lines are in the reciprocal axes of the conventional cell, and run from Γ up to the wave that doubles the primitive cell. A point with * is interpolated, which is least sure for the lowest branches, and can make a real mode imaginary. At ζ = 0 the longitudinal modes have their shift for that direction. On a superlattice under 10 Å across, a low mode with * can be off by half or more, as one was in our test of HfVGe.", "A negative frequency is an imaginary one.", "Wavevectors q are in the reciprocal axes of the conventional cell. After ≡ comes the shortest equivalent one.", "The remaining notes are on the crystal's structure and ground state.", "The gap of a halide in r²SCAN is typically 25 to 35% too narrow, by our tests."], "caution": "Some of these results are doubtful; see the notes after them.", "structure": {"cell": {"a": 7.289, "b": 10.835, "c": 4.458, "beta": 105.52}, "sites": [["Sr", "2a", 0, 0, 0], ["La", "4b", 0.0111, 0.3204, 0.3853], ["F", "2a", 0.3737, 0, 0.0828], ["F", "2a", 0.6507, 0, 0.6872], ["F", "4b", -0.0016, 0.2322, 0.8763], ["F", "4b", 0.1976, 0.1337, 0.4412], ["F", "4b", 0.3141, 0.3656, 0.2851]], "relaxed_in": "r²SCAN", "starting_structure": "a calculated one from the Alexandria database"}, "values": {"has_imaginary_modes": true, "most_imaginary_frequency_cm-1": -26, "most_imaginary_at": "q = (0, 0, 1/2)", "highest_frequency_cm-1": 456, "optical_frequencies_at_gamma_cm-1": [55, 92, 93, 113, 119, 148, 148, 164, 177, 180, 188, 203, 220, 222, 234, 239, 240, 249, 261, 263, 268, 284, 287, 296, 304, 329, 339, 341, 386, 419], "highest_longitudinal_frequency_at_gamma_cm-1": 456, "frequencies_at_zone_boundary_cm-1": {"q = (0, 0, 1/2)": [-26, 49, 80, 95, 107, 107, 121, 137, 142, 145, 154, 173, 191, 192, 205, 212, 214, 230, 235, 247, 253, 254, 277, 277, 286, 299, 308, 310, 322, 334, 373, 420, 445], "q = (1/2, 1/2, 0)": [33, 55, 73, 81, 86, 104, 110, 118, 124, 147, 158, 174, 177, 190, 205, 222, 224, 234, 241, 244, 251, 260, 268, 274, 297, 308, 318, 319, 340, 348, 381, 417, 430], "q = (1, 0, 1/2) ≡ (0, 1, 1/2)": [34, 54, 63, 95, 100, 104, 116, 130, 132, 148, 160, 171, 179, 189, 192, 214, 216, 246, 247, 252, 257, 263, 276, 278, 289, 296, 298, 305, 335, 345, 351, 418, 452], "q = (1, 0, 0) ≡ (0, 1, 0)": [38, 52, 61, 78, 86, 96, 107, 113, 135, 146, 148, 164, 172, 199, 205, 212, 214, 230, 238, 252, 256, 262, 273, 284, 287, 293, 324, 324, 342, 343, 402, 406, 430], "q = (1/2, 1/2, 1/2)": [46, 58, 79, 88, 101, 106, 116, 126, 141, 153, 155, 166, 177, 185, 204, 210, 224, 233, 249, 253, 254, 260, 274, 281, 285, 303, 314, 319, 324, 330, 356, 437, 439]}, "dispersion_cm-1": {"(ζ, 0, 0)": {"ζ = 0": [0, 0, 0, 55, 92, 93, 115, 126, 148, 155, 177, 177, 188, 188, 211, 220, 225, 234, 240, 240, 249, 261, 264, 282, 284, 296, 302, 327, 339, 341, 384, 419, 440], "ζ = 1/2*": [35, 44, 67, 77, 95, 96, 105, 123, 131, 154, 156, 170, 182, 192, 208, 212, 227, 228, 235, 248, 255, 261, 264, 285, 293, 307, 317, 320, 342, 349, 388, 408, 431], "ζ = 1": [38, 52, 61, 78, 86, 96, 107, 113, 135, 146, 148, 164, 172, 199, 205, 212, 214, 230, 238, 252, 256, 262, 273, 284, 287, 293, 324, 324, 342, 343, 402, 406, 430]}, "(0, ζ, 0)": {"ζ = 0": [0, 0, 0, 55, 92, 94, 113, 119, 149, 152, 164, 180, 180, 192, 203, 222, 222, 235, 239, 241, 261, 263, 268, 284, 287, 295, 304, 329, 339, 340, 386, 418, 436], "ζ = 1/4*": [-9, 17, 38, 59, 90, 95, 114, 117, 140, 150, 165, 171, 180, 199, 204, 220, 222, 234, 237, 245, 256, 262, 272, 282, 286, 296, 309, 328, 339, 341, 385, 421, 434], "ζ = 1/2*": [12, 33, 65, 70, 90, 99, 110, 114, 121, 147, 158, 171, 177, 201, 207, 218, 221, 226, 241, 247, 252, 260, 277, 279, 285, 298, 317, 328, 339, 342, 387, 425, 427], "ζ = 1": [38, 52, 61, 78, 86, 96, 107, 113, 135, 146, 148, 164, 172, 199, 205, 212, 214, 230, 238, 252, 256, 262, 273, 284, 287, 293, 324, 324, 342, 343, 402, 406, 430]}, "(0, 0, ζ)": {"ζ = 0": [0, 0, 0, 55, 93, 93, 115, 137, 148, 149, 168, 177, 181, 188, 208, 220, 234, 234, 240, 249, 261, 262, 267, 282, 284, 287, 296, 307, 331, 341, 385, 419, 438], "ζ = 1/4*": [26, 35, 70, 77, 107, 109, 118, 126, 138, 156, 162, 163, 181, 192, 204, 217, 221, 228, 244, 246, 258, 264, 269, 280, 286, 295, 300, 312, 323, 332, 380, 430, 434], "ζ = 1/2": [-26, 49, 80, 95, 107, 107, 121, 137, 142, 145, 154, 173, 191, 192, 205, 212, 214, 230, 235, 247, 253, 254, 277, 277, 286, 299, 308, 310, 322, 334, 373, 420, 445]}}, "density_of_states": {"bin_width_cm-1": 25, "percent_of_modes": [0, 3, 5, 7, 8, 6, 8, 6, 7, 10, 9, 9, 8, 5, 2, 2, 2, 4, 0], "percent_imaginary": 0.1}, "mean_frequency_cm-1": null, "zero_point_energy_meV_per_atom": null, "vibrational_entropy_J_per_K_mol_atoms": null, "isochoric_heat_capacity_J_per_K_mol_atoms": null}, "ground_state": {"method": "r²SCAN", "program": "our DFT code", "energy_above_hull_meV_per_atom": 72, "magnetic_order": "none"}, "notes_on_the_results": {"notes": ["There are imaginary modes at 1 of the 6 wavevectors that were calculated. The lowest calculated mode is 26i cm⁻¹ at q = (0, 0, 1/2). It has 79% of its kinetic energy on F and 17% on La. F moves furthest. So the crystal would distort at 0 K, unless zero-point motion prevents it. Heat can make such a structure stable, which harmonic phonons can't show.", "The sums over the modes don't count as values, since they need every mode to be real. With every imaginary mode taken as a real one of the same size, the sums over the zone give a mean frequency of 219 cm⁻¹, a zero-point energy of 40.6 meV per atom, and at 298 K an entropy of 28.6 and a heat capacity of 22.4 J/(K·mol of atoms)."]}, "run_times": {"this_property": ["Our DFT code, r²SCAN single point, 37 runs (11 atoms, 96 k-points): 16 to 21 s each on 4 vCPUs (AMD EPYC), summing to 12 min.", "Our DFT code, r²SCAN single point, 120 runs (22 atoms, 48 k-points): 10 to 29 s each on 16 vCPUs, summing to 25 min.", "Our DFT code, r²SCAN DFPT permittivity and Born charges with their ground state (11 atoms, 75 k-points, further k-points of its own for the field's response): 10 s on 16 vCPUs (AMD EPYC).", "phonopy, phonon spectrum and thermal properties from given force constants (11 atoms): 4 s on 4 vCPUs (AMD EPYC).", "phonopy, phonon density of states from given force constants (11 atoms): 2 s on 4 vCPUs (AMD EPYC).", "phonopy, phonon dispersion from given force constants (11 atoms): 1 s on 4 vCPUs (AMD EPYC).", "Together these used 7.5 vCPU-hours."]}}